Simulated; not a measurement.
{"formula": "Sr2BN2Cl", "space_group": "Pnma", "property": "spin–orbit splittings at the band edges", "method": {"name": "r²SCAN with spin–orbit coupling", "program": "dft", "known_error": "In our tests on 11 semiconductors with no atom heavier than tellurium, r²SCAN's split-off energies were typically 5% under the measured ones (in Carrier and Wei, arXiv:cond-mat/0403409), while its gaps are usually too narrow, and its spin splittings have had only one test against measurement (Sakano et al., arXiv:1205.3005)."}, "notes": ["The bands, and so the gap, were made self-consistent with spin–orbit coupling, with no atom moved.", "The crystal has an inversion, which with time reversal keeps every level twofold, so no band's spins are split.", "Coordinates of k are in the reciprocal axes of the conventional cell.", "The remaining notes are on the crystal's structure and ground state.", "The gap in r²SCAN is typically 20 to 30% too narrow, by our tests."], "structure": {"cell": {"a": 12.43, "b": 4.177, "c": 9.222}, "sites": [["Sr", "4c", 0.0876, 0.25, 0.1171], ["Sr", "4c", 0.1703, 0.25, 0.5596], ["B", "4c", 0.3338, 0.25, 0.3285], ["N", "4c", 0.2856, 0.25, 0.199], ["N", "4c", 0.3773, 0.25, 0.4624], ["Cl", "4c", 0.4376, 0.25, 0.8549]], "relaxed_in": "r²SCAN", "starting_structure": "a measured one from the Crystallography Open Database"}, "values": {"r²SCAN_gap_without_the_coupling_eV": 3.22, "r²SCAN_gap_with_the_coupling_eV": 3.22, "valence_top_at": "zone-boundary point k = (0, 0.5, 0.5)", "conduction_bottom_at": "Γ", "valence_spin_splitting_meV": 0, "valence_spin_splitting_coefficient_α_eV_Å": 0, "conduction_spin_splitting_meV": 0, "conduction_spin_splitting_coefficient_α_eV_Å": 0}, "ground_state": {"method": "r²SCAN", "program": "dft", "energy_above_hull_meV_per_atom": 0, "magnetic_order": "none"}, "notes_on_the_results": {"notes": ["Without the coupling, neither edge is a threefold level that lies clear of the other bands, so no split-off energy is given."]}, "run_times": {"this_property": ["r²SCAN+SOC single point with band energies (24 atoms, 20 k-points, with a search for the band edges over many further k-points): 32 s on 16 vCPUs (AMD EPYC)."]}}